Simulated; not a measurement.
{"formula": "Cu2TiSb", "space_group": "P4/mmm", "property": "optical response and colour of a metal", "method": {"name": "r²SCAN", "program": "dft", "known_error": "In our tests on 21 metals, its reflectance near 633 nm missed the measured one by 4 percentage points in the median, but by 19 to 28 in copper, TiN and AuAl₂, and in an earlier test by 38 in VN."}, "notes": ["The spectrum is that of independent particles, without local fields or spin–orbit coupling. The free electrons' damping isn't calculated, but taken as 0.1 eV. The transitions between bands are smeared by 0.1 eV, and their lifetimes, which would smooth peaks and dips, are left out.", "A reflectance is a flat surface's at normal incidence, and the colour is that of its mirror reflection in daylight. They and ε are means over polarisations. The film is free-standing and has that mean ε, and the sunlight is AM1.5G. The sphere is far smaller than the wavelength, and a value for a range is a mean over photon energy. The dip is the lowest clear local minimum from 390 to 750 nm, and its place is only rough.", "r²SCAN puts the filled d bands of Cu too high, so any transitions from them begin too low, in a true metal by some tenths of an eV.", "The lowest plasmon is taken as the first energy at which ε₁ rises through zero with an ε₂ under 2, or under 5 if that zero is sharp. The strongest peak of energy loss can lie far higher. Over 8 eV ε₁ often grazes zero, so the plasmon can be many eV wide, and another zero could have counted. Its energy hasn't been tested against measurement."], "structure": {"cell": {"a": 3.905, "c": 4.015}, "sites": [["Cu", "2e", 0, 0.5, 0.5], ["Ti", "1a", 0, 0, 0], ["Sb", "1c", 0.5, 0.5, 0]], "relaxed_in": "r²SCAN", "starting_structure": "a calculated one from the Alexandria database"}, "values": {"unscreened_plasma_energy_of_free_electrons_eV": 4.32, "least_unscreened_plasma_energy_over_polarisations_eV": 3.63, "polarisation_of_plasmon_and_onset": "across c", "lowest_plasmon_eV": 15.83, "interband_onset_eV": null, "reflectance_percent": {"450 nm": 46, "550 nm": 43, "633 nm": 48, "650 nm": 48}, "permittivity_at_633_nm": {"ε1": 4.6, "ε2": 18}, "dip_in_reflectance": {"wavelength_nm": 540, "reflectance_percent": 43}, "interband_ε2": {"0.5 eV": 21, "0.75 eV": 25, "1 eV": 20, "1.25 eV": 18, "1.5 eV": 20, "2 eV": 17, "3 eV": 16, "5 eV": 11}, "colour_CIELAB": {"L*": 73, "a*": 4, "b*": -2, "C*": 4}, "sunlight_absorbed_by_an_opaque_piece_percent": 49, "daylight_through_a_10_nm_film_percent": 29, "width_of_hyperbolic_range_eV": 0.0, "absorption_of_a_small_sphere_in_water_um2_per_um3": {"400 to 700 nm": 12, "700 to 1350 nm": 6.0}, "mean_interband_ε2_from_800_to_2500_nm": 21}, "ground_state": {"method": "r²SCAN", "program": "dft", "energy_above_hull_meV_per_atom": 120, "magnetic_order": "none"}, "notes_on_the_results": {"notes": ["The free electrons' plasma energy is 4.32 eV (4.6 across c and 3.6 along c). The plasmon is given for light polarised across c, where the crystal conducts best. That polarisation's ε₁ first rises through zero at 1.17 eV, but with an ε₂ of 21 that is too damped to count as a plasmon. The lowest zero that is sharp, or has little loss, is the plasmon at 15.83 eV.", "Up to 8 eV, the mean ε₂ of the transitions between bands has local peaks of 25 at 0.8 eV and 17 at 3.7 eV. For light polarised across c, the ε₂ of the transitions between bands is already over 1 at 0.3 eV, the lowest energy that is looked at, so no onset is given. A clear window, in which it stays under 1 just above the plasmon, is looked for only where the plasmon lies under 5 eV.", "At 633 nm, depending on the polarisation, it reflects 47% across c and 50% along c, a contrast of 3 points.", "The absorption of a small sphere of it in water has no strong, clear peak between 0.5 and 5 eV, but rises to 47 μm² per μm³ by 5 eV. The sphere's plasmon needs ε₁ near −3.5 and a small ε₂.", "From 4.13 eV to 4.63 eV, ε₁ is negative for one polarisation and positive for another, and that is the widest of several such stretches. But to count as hyperbolic it has to be larger in size than ε₂ in both, and no such range is 0.05 eV wide. Within that stretch it comes nearest at 4.44 eV, where ε is 2.9 + 13i across c and −3.7 + 10i along c."]}, "run_times": {"this_property": ["r²SCAN single point with independent-particle optics (4 atoms, 896 k-points, 448-point k-mesh for the optics, 59 bands, k·p interpolation between the k-points): 34 s on 4 vCPUs (AMD EPYC)."]}}